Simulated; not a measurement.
{"formula": "CuNiGaF6", "space_group": "P-31c", "property": "relaxed structure and formation energy", "method": {"name": "r²SCAN+U (U = 2.4 eV on Ni)", "program": "dft", "known_error": "On oxides and halides with a U in our tests, it missed measured formation enthalpies by 0.03 eV per atom and volumes by 1% on average. Its competing phases and elements may have used any of our builds. Put on one zero, their energies agreed within 0.13 meV per atom in nine of ten, but about one magnetic run in fifty ended in another state."}, "notes": ["A learned potential took the relaxation's first steps, and DFT finished it. No distortion of lower symmetry was looked for, except any that an order of spins or orbitals brings, so the crystal may be unstable against one.", "The hull is built from a list of measured and predicted phases of these elements, in the same method. Most of those were relaxed by a learned potential and then loosely by DFT, which in a few left the potential's cell as it was.", "The energies of the metals with a U, and of O₂, F₂ and Cl₂, each have a shift that is fitted to measured formation enthalpies.", "In our tests on fluorides of Cr and Co, the method favoured the metal's higher valence by about 0.2 eV per metal atom, which bears on the energy above the hull.", "The formation energy is relative to fcc Cu, Ni's fitted energy, α-Ga and F₂'s fitted energy.", "Our list of phases has no other structure of this formula, so none was compared.", "In our tests on five chlorides and bromides, the gap in r²SCAN with a U was up to 1.5 eV too narrow. We have tested no fluoride, whose gap may be several eV too narrow.", "r²SCAN+U can choose the wrong magnetic order, or give one to a crystal that really has none."], "caution": "Some of these results are doubtful; see the notes after them.", "structure": {"cell": {"a": 5.154, "c": 9.231}, "sites": [["Cu", "2b", 0, 0, 0], ["Ni", "2c", "1/3", "2/3", 0.25], ["Ga", "2d", "2/3", "1/3", 0.25], ["F", "12i", 0.0162, 0.366, 0.6372]], "relaxed_in": "r²SCAN+U (U = 2.4 eV on Ni)", "before_relaxation": {"source": "a calculated one from the Alexandria database", "space_group": "P-31c", "cell": {"a": 5.228, "c": 9.395}, "sites": [["Cu", "2b", 0, 0, 0], ["Ni", "2c", "1/3", "2/3", 0.25], ["Ga", "2d", "2/3", "1/3", 0.25], ["F", "12i", 0.0143, 0.3651, 0.6375]]}}, "values": {"formation_energy_eV_per_atom": -2.257, "energy_above_hull_meV_per_atom": 117, "band_gap_eV": 0.39, "gap_is_direct": true, "least_direct_gap_eV": 0.39, "density_g_per_cm3": 4.78, "volume_Å3_per_atom": 11.8, "magnetic_order": "antiferromagnetic", "kind_of_order_is_decided_in_this_method": false, "net_moment_μB_per_formula_unit": 0.0, "dimensions_of_bonding": 3, "is_polar": false, "nearest_neighbours_Å": {"Ga–F": 1.9, "Ni–F": 2.01, "Cu–F": 2.24}, "neighbours": {"Cu": "6 F at 2.24 Å [CuF₆ octahedron]", "Ni": "6 F at 2.01 Å [NiF₆ octahedron, angles 78 to 96°]", "Ga": "6 F at 1.90 Å [GaF₆ octahedron, angles 84 to 93°]", "F": "1 Ga at 1.90 Å, 1 Ni at 2.01 Å and 1 Cu at 2.24 Å"}, "shortest_distances_of_other_pairs_Å": {"Ni–Ga": 2.98, "Cu–Ni": 3.77, "Cu–Ga": 3.77}, "lowest_mixture_of_other_formulas": [{"formula": "GaF3", "space_group": "R-3c", "share_of_atoms": 0.444, "formation_energy_eV_per_atom": -2.918, "structure_is_from": "the Materials Project"}, {"formula": "NiF2", "space_group": "P4_2/mnm", "share_of_atoms": 0.333, "formation_energy_eV_per_atom": -2.309, "structure_is_from": "the Materials Project"}, {"formula": "CuF2", "space_group": "P2_1/c", "share_of_atoms": 0.167, "formation_energy_eV_per_atom": -1.847, "structure_is_from": "the Materials Project"}, {"formula": "Cu", "share_of_atoms": 0.056}], "energy_above_that_mixture_meV_per_atom": 117}, "notes_on_the_results": {"notes": ["The lowest orders that were compared lie within 1 meV per magnetic atom of each other, so in this method the crystal would order only below about 10 K, if at all, unless other pairs of spins couple more strongly.", "Through its 6 F, Cu shares corners with 6 Ni and 6 Ga. Through its 6 F, Ni shares edges with 3 Ga, and corners with 6 Cu. Through its 6 F, Ga shares edges with 3 Ni, and corners with 6 Cu.", "The magnetic order is undecided, since the lowest states are too close to rank with confidence.", "The gap depends on the order: in r²SCAN+U and on the same k-points, another state, with a net moment of 2.0 μB per formula unit, has a gap that is 0.06 eV narrower.", "Occupations of the d shells' natural orbitals, out of 1 for each spin, with U = 2.4 eV on Ni: Ni, majority 1.00 × 5 and minority 1.00 × 3, 0.11 × 2.", "The electrons with a U may settle in several states, and this is the lowest that a search found in this cell.", "The band gap is direct, at Γ. The valence bands are as high at a point near k = (0.34, 0.31, 0.32), to within 0.01 eV. Here k is in the reciprocal axes of the conventional cell."]}, "run_times": {"relaxation_and_ground_state": ["The learned potential PET-OMat, first guess at the structure, which DFT may not use (18 atoms): 17 s on 4 vCPUs (Intel Xeon).", "r²SCAN+U single point, 7 runs (18 atoms): from 9 s (48 k-points, spin-polarised) to 28 s (144 k-points, spin-polarised, light settings) on 4 vCPUs, summing to 1.8 min.", "r²SCAN+U single point, 7 runs (spin-polarised): from 10 s (18 atoms, 196 k-points) to 33 s (36 atoms, 72 k-points, light settings) on 16 vCPUs (AMD EPYC), summing to 2.4 min.", "r²SCAN+U search for the lowest filling of the orbitals, 2 runs (18 atoms, 18 k-points, spin-polarised, light settings): 20 to 33 s each on 4 vCPUs.", "r²SCAN+U relaxation (18 atoms, 144 k-points, spin-polarised, 7 steps): 19 s on 16 vCPUs (AMD EPYC).", "r²SCAN+U single point with band energies, 2 runs (18 atoms, 196 k-points, spin-polarised): 16 s (bands at 15 k-points) and 26 s (bands at 72 k-points) on 16 vCPUs (AMD EPYC).", "Together these used 66 vCPU-minutes."]}}